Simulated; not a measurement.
{"formula": "K2Hg3Sn2S8", "space_group": "Aea2", "property": "relaxed structure and ground state", "method": {"name": "HSEsol", "program": "dft", "in_general": "The crystal is relaxed with density functional theory in a plane-wave PAW code, using HSEsol, a hybrid of PBEsol with a quarter of exact exchange at short range, with spin. DFT starts from a learned potential's guess (PET-MAD or PET-OMat) where that lies near the starting structure, and from the starting structure too where the guess goes far. A few collinear magnetic orders are tried wherever a moment survives, and the relaxation keeps the starting symmetry unless such an order lowers it. All this is at 0 K, for perfectly ordered crystals, without zero-point energy, spin–orbit coupling, a Hubbard U or long-range dispersion forces. Here r²SCAN relaxes each crystal first and searches its magnetic orders. HSEsol then relaxes it again on a coarser k-mesh, and its energy is corrected to the usual mesh by the change that r²SCAN shows between the two. In HSE06, where we tested it, that leaves an error of about 2 meV per atom in an insulator, and up to 20 in a metal. Where both functionals give a crystal no moments and a gap of over 0.15 eV, and r²SCAN shows that the coarser mesh displaces its structure, that is corrected in the same way.", "caveats": ["HSEsol keeps HSE06's screening length, which HSE06's authors chose partly by its agreement with 13 solids' measured band gaps, and this crystal may have been among them."]}, "structure": {"cell": {"a": 19.574, "b": 9.826, "c": 8.535}, "sites": [["K", "8b", 0.1177, 0.2089, 0], ["Hg", "4a", 0, 0, 0.355], ["Hg", "8b", 0.2467, 0.4626, 0.1969], ["Sn", "8b", 0.1342, 0.2153, 0.5067], ["S", "8b", 0.0314, 0.229, 0.3513], ["S", "8b", 0.1271, 0.0124, 0.6607], ["S", "8b", 0.1326, 0.4173, 0.664], ["S", "8b", 0.2329, 0.2143, 0.3516]], "relaxed_in": "HSEsol", "starting_structure": "a measured one from the Crystallography Open Database", "before_relaxation": {"space_group": "Aea2", "cell": {"a": 19.563, "b": 9.853, "c": 8.467}, "sites": [["K", "8b", 0.1163, 0.2066, 0], ["Hg", "4a", 0, 0, 0.3543], ["Hg", "8b", 0.2452, 0.4607, 0.1953], ["Sn", "8b", 0.1332, 0.215, 0.5071], ["S", "8b", 0.0308, 0.2302, 0.3483], ["S", "8b", 0.125, 0.0108, 0.6609], ["S", "8b", 0.1328, 0.4167, 0.665], ["S", "8b", 0.233, 0.2126, 0.3537]]}}, "values": {"volume_Å3_per_atom": 27.36, "density_g_per_cm3": 4.75, "formation_energy_eV_per_atom": -0.625, "band_gap_eV": 2.26, "least_direct_gap_eV": 2.91, "magnetic_order": "none"}, "measured": ["Measured at an unlisted temperature: a = 19.563 Å, b = 9.853 Å and c = 8.467 Å (Liao et al., Journal of the American Chemical Society, 2003; COD 4114010). The relaxed volume is 0.6% larger. In the measured cell, the relaxed fractional coordinates put every atom within 0.05 Å of its measured place."], "notes_on_the_results": {"notes": ["Relaxed K₂Hg₃Sn₂S₈: space group Aea2, 30 atoms in the primitive cell, 27.36 Å³ per atom, 4.75 g/cm³", "Neighbours: K has 8 S at 3.19 to 3.75 Å [KS₈ triangular dodecahedron]. Hg1 has 4 S (2 at 2.33 and 2 at 3.17 Å, the nearest two 178° apart) [HgS₄, with angles of 88, 91, 118 and 178°; 2 more S at 3.61 Å]. Hg2 has 4 S (2 at 2.41 to 2.42 and 2 at 2.79 to 2.83 Å, the nearest two 166° apart) [HgS₄, with angles of 89 to 166°]. Sn has 4 S at 2.34 to 2.41 Å [SnS₄ tetrahedron, angles 105 to 112°]. S1 and S2 have 1 Hg at 2.33 to 2.41 Å, 1 Sn at 2.39 to 2.41 Å (Hg–S–Sn 99 to 101°) and 2 K at 3.24 to 3.48 Å. S3 has 1 Sn at 2.40 Å, 2 Hg at 2.42 and 3.17 Å and 2 K at 3.20 and 3.54 Å. S4 has 1 Sn at 2.34 Å, 2 Hg at 2.79 and 2.83 Å and 2 K at 3.19 and 3.75 Å. The shortest Hg–Sn distance is 3.61 Å and K–Hg 3.88 Å.", "Formation energy: −0.625 eV per atom, from bcc K (space group Im-3m), solid Hg (space group R-3m), grey Sn (space group Fd-3m) and orthorhombic S₈ (space group Fddd).", "Magnetism: no moments.", "r²SCAN had relaxed the crystal to 28.29 Å³ per atom.", "Band gap (HSEsol): 2.26 eV, indirect, from the zone-boundary point k = (0, 1, 0) to Γ. The least direct gap is 2.91 eV, at Γ. On this structure r²SCAN's gap is 1.78 eV, and its least direct gap is 2.38 eV. Here k is in the reciprocal axes of the conventional cell."]}, "run_times": {"this_calculation": ["r²SCAN single point, 3 runs (30 atoms): from 22 s (48 k-points) to 42 s (50 k-points) on 16 vCPUs, summing to 98 s.", "r²SCAN single point (30 atoms, 9 k-points): 19 s on 4 vCPUs (AMD EPYC).", "r²SCAN relaxation (30 atoms, 16 k-points, 6 steps): 76 s on 16 vCPUs (Intel Xeon).", "HSEsol relaxation (30 atoms, 9 k-points, 8 steps): 15 min on 32 vCPUs (Intel Xeon).", "r²SCAN single point with band energies, 2 runs (30 atoms, 16 k-points): 45 s (bands at 35 k-points) and 46 s (bands at 8 k-points) on 16 vCPUs (Intel Xeon).", "HSEsol single point (30 atoms, 16 k-points): 3.3 min on 32 vCPUs (AMD EPYC).", "Together these used 11 vCPU-hours."]}}